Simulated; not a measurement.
{"property": "core-level binding energies and their shifts (XPS)", "surface": "bare TiN(100)", "species": "What this step leaves on the surface.", "step": "Dissociative adsorption, on bare TiN(100): ZrCl₄ dissociates at its bond to Cl", "equation": "ZrCl₄ → ZrCl₃* + Cl*", "notation": "A star marks what is bound to the surface.", "molecules": ["ZrCl₄, zirconium tetrachloride"], "structure_from": "r²SCAN+rVV10 in our DFT code relaxed it, after a search with a learned potential. In that functional the step's energy is -2.44 eV, where a negative one is downhill. That doesn't show that the step occurs, and the product may have lower forms.", "series": ["Core levels after a step on several surfaces: ZrCl₄ dissociates at its bond to Cl, changing the surface", "Core levels after a step on bare TiN(100): MCl₄ dissociates at its bond to Cl, changing the central atom M", "Core levels after a step on bare TiN(100): ZrL₄ dissociates at its bond to L, changing the ligand L"], "slab": "The slab was cut from the bulk crystal, with 4 atomic layers. The lowest 2 are held at the bulk's places. Here its cell has 52 Ti, 52 N, Zr and 4 Cl in all, on 1.16 nm², which makes 0.86 of the added species per nm².", "definition": "A binding energy is the energy that takes one electron out of that atom's core shell, with the other electrons relaxed and the nuclei held, as in the main line of an X-ray photoelectron spectrum (XPS). It counts from the Fermi level. For a shift from a gas, the clean face's work function is added. A shift is this line less the other, so that a positive one is a higher binding energy. Its initial-state part is the change in the depth of the shell's Kohn–Sham level without a hole, and its final-state part is the rest, which is negative where the hole is better screened. Satellites, multiplets and vibrations are left out.", "method": "Plane-wave PAW DFT in VASP 6.6.1, in r²SCAN, RPBE and PBEsol, all on that one structure, with a cutoff of 450 eV, real-space projectors, Gaussian smearing of 0.15 eV, a Γ-centred 3×3 mesh, and the Coulomb kernel cut off across the vacuum. The PAW files are Ti_sv, N_GW, Zr_sv and Cl_GW. Each energy is the difference of two self-consistent total energies, with and without the hole (ΔSCF). The hole is spherical and has no spin, and the rest of the core is frozen. The runs have no spin. The electron goes to the Fermi level. Our own classical correction, for a charge and its mirror image with the calculated dipole, takes out the repulsion of the hole's periodic images. Charges are Bader's, from critic2, and count the hole's own. They're only a rough guide to a shift, since a hole makes its atom's basin swell, and the border between two atoms of one element moves easily. So a species' gain of Bader electrons overstates what the hole draws from the slab, most of all where its atom is bonded to the surface. A bond here is a distance within about 0.4 Å of the sum of two covalent radii.", "scale": "The calculation gives only differences, so each functional is made to match one measured line of each element, which no shift depends on: Zr 3d5/2 at 178.8 eV from the Fermi level in zirconium (as given by the X-Ray Data Booklet); Cl 2p3/2 at 207.39 eV in HCl gas (as given by Beach, 1985); Ti 2p3/2 at 453.8 eV from the Fermi level in titanium (as given by the X-Ray Data Booklet); N 1s at 405.52 eV in NH3 gas (as given by Jana and Herbert, 2023).", "known_errors": "Our lab check was on faces of metals, clean and with atoms or small molecules. r²SCAN missed 19 measured shifts of the substrate's own top atoms by 0.07 eV on average, or 20% of their mean size (RPBE by 0.06 eV and PBEsol by 0.06 eV), and by 0.1 at most, and had the right sign in 15 of the 15 of 0.2 eV or more. It missed 34 binding energies by 0.20 eV on average, or 0.05% (RPBE by 0.26 eV and PBEsol by 0.27 eV), and by 0.7 at most. In a change of those from one species or surface to another it missed by 0.29 eV, or 23% of the changes' mean size. That met our own marks. It had no case like this one, with such a species on this sort of substrate, so these values' errors may be larger. A transition metal's own line in a compound is less sure: r²SCAN missed 6 measured shifts of Ti, Cr, Fe and Co between gases by 0.45 eV on average, or 18% (HSE06 by 0.30 eV). The scale of Zr and Ti is set in a metallic crystal, and carries over to other materials less well. On such scales r²SCAN's binding energies of gases were off from measurements by -0.1 to +0.1 eV for Sn, -1.2 to -0.3 eV for Ti, -1.1 to -0.3 eV for Cr, +0.3 to +0.4 eV for Fe and +0.2 to +0.9 eV for Co (at most 0.3%), and no other element was tested. A distance between such a line and another element's has that error too, and shifts between like compounds should be surer. On the molecules by which we chose the PAW files, r²SCAN's shifts differed on average from those of all-electron PySCF, whose whole core relaxes, by 0.05 eV for Zr (2%; 4 molecules; 0.05 eV in the final-state part alone), 0.09 eV for Cl (3%; 7 molecules; 0.03 eV in the final-state part alone), 0.09 eV for Ti (3%; 3 molecules; 0.10 eV in the final-state part alone) and 0.04 eV for N (1%; 8 molecules; 0.02 eV in the final-state part alone). In tests on Al, Cu or Ru, a line moved by 0.02 eV on average and 0.07 at most with the holes twice as far apart, at the same coverage (6 holes, in PBEsol); by 0.01 eV on average and 0.02 at most with a finer k-mesh (6 holes, in PBEsol); by 0.04 eV on average and 0.14 at most with a cutoff of 600 eV and exact projectors (6 holes, in r²SCAN). At the top of a tall species the holes' distance moved one by 0.11 eV. No thicker slab of a metal was tested. No shift of a surface species from a free molecule was checked against measurements, and such a one also has the error of the face's vacuum level. The lines are for this coverage, and include the field of the species in the other cells. In three PBEsol tests outside metals, a quarter of the coverage moved a line by 0.14 to 0.37 eV, or 14 to 27% of the species' change to the vacuum level. A line also depends on its structure: bonds 0.02 Å shorter moved one molecule's Hf 4f by 0.22 eV.", "substrate": {"about": "Its own lines are of a hole in a supercell of 128 atoms of the bulk crystal, at the slab's calculated lattice. The scales' crystals have lattices of their own, so even a pure metal's line can differ a little from the one that sets its scale.", "binding_energy_eV": {"Ti 2p3/2": {"r²SCAN": 454.73, "RPBE": 454.75, "PBEsol": 454.76}, "N 1s": {"r²SCAN": 397.22, "RPBE": 397.22, "PBEsol": 397.43}}, "clean_face's_work_function_eV": {"r²SCAN": 2.71, "RPBE": 2.63, "PBEsol": 2.91}, "work_function_with_the_species_in_r²SCAN_eV": 3.79}, "lines": [{"line": "Zr 3d5/2", "atom": "Zr1", "which_is": "Zr in Cl3Zr, bonded to 3 Cl, and to N of the surface", "atoms_like_it_with_itself": 1, "bond_lengths_ang": {"Cl": [2.41, 2.43, 2.44], "surface N": [2.08]}, "height_over_the_clean_face's_outermost_heavy_atom_ang": 2.2, "binding_energy_eV": {"r²SCAN": 180.33, "RPBE": 180.21, "PBEsol": 180.18}, "shifts": [{"from": "free ZrCl4's Zr bonded to 4 Cl", "eV": {"r²SCAN": -6.32, "RPBE": -6.16, "PBEsol": -5.86}, "initial-state_part_in_r²SCAN_eV": -2.65, "final-state_part_in_r²SCAN_eV": -3.67}], "in_r²SCAN": {"bader_charge_without_and_with_the_hole_e": [1.93, 1.56], "species'_gain_of_bader_electrons_with_the_hole": 1.26, "correction_for_the_hole's_images_already_included_eV": 0.0}}, {"line": "Cl 2p3/2", "atom": "Cl2", "which_is": "Cl, bonded to Ti of the surface", "atoms_like_it_with_itself": 1, "bond_lengths_ang": {"surface Ti": [2.35]}, "height_over_the_clean_face's_outermost_heavy_atom_ang": 2.4, "binding_energy_eV": {"r²SCAN": 198.07, "RPBE": 198.05, "PBEsol": 198.02}, "shifts": [{"from": "free ZrCl4's Cl bonded to Zr", "eV": {"r²SCAN": -5.22, "RPBE": -5.22, "PBEsol": -5.08}, "initial-state_part_in_r²SCAN_eV": -3.08, "final-state_part_in_r²SCAN_eV": -2.14}], "in_r²SCAN": {"bader_charge_without_and_with_the_hole_e": [-0.69, -0.01], "species'_gain_of_bader_electrons_with_the_hole": 0.5, "correction_for_the_hole's_images_already_included_eV": -0.03}}, {"line": "Cl 2p3/2", "atom": "Cl3", "which_is": "Cl in Cl3Zr, bonded to Zr, and to Ti of the surface", "atoms_like_it_with_itself": 3, "bond_lengths_ang": {"Zr": [2.41], "surface Ti": [2.59]}, "height_over_the_clean_face's_outermost_heavy_atom_ang": 2.5, "binding_energy_eV": {"r²SCAN": 199.56, "RPBE": 199.51, "PBEsol": 199.52}, "shifts": [{"from": "free ZrCl4's Cl bonded to Zr", "eV": {"r²SCAN": -3.73, "RPBE": -3.75, "PBEsol": -3.58}, "initial-state_part_in_r²SCAN_eV": -1.31, "final-state_part_in_r²SCAN_eV": -2.42}], "in_r²SCAN": {"bader_charge_without_and_with_the_hole_e": [-0.66, -0.06], "species'_gain_of_bader_electrons_with_the_hole": 0.73, "range_of_the_like_atoms'_initial-state_shifts_from_this_one_eV": [-0.04, 0.01], "correction_for_the_hole's_images_already_included_eV": -0.01}}, {"line": "Ti 2p3/2", "atom": "Ti4", "which_is": "surface Ti bonded to 5 N, and to Cl of the species", "atoms_like_it_with_itself": 3, "bond_lengths_ang": {"N": [2.05, 2.08, 2.12, 2.15, 2.21], "species Cl": [2.69]}, "height_over_the_clean_face's_outermost_heavy_atom_ang": -0.1, "binding_energy_eV": {"r²SCAN": 454.79, "RPBE": 454.8, "PBEsol": 454.81}, "shifts": [{"from": "the substrate's own line", "eV": {"r²SCAN": 0.07, "RPBE": 0.05, "PBEsol": 0.05}, "initial-state_part_in_r²SCAN_eV": 0.15, "final-state_part_in_r²SCAN_eV": -0.08}], "in_r²SCAN": {"bader_charge_without_and_with_the_hole_e": [1.8, 1.42], "range_of_the_like_atoms'_initial-state_shifts_from_this_one_eV": [-0.15, 0.03], "correction_for_the_hole's_images_already_included_eV": 0.0}}, {"line": "Ti 2p3/2", "atom": "Ti5", "which_is": "surface Ti bonded to 5 N, and to Cl of the species", "atoms_like_it_with_itself": 1, "bond_lengths_ang": {"N": [2.07, 2.11, 2.13, 2.16, 2.2], "species Cl": [2.35]}, "height_over_the_clean_face's_outermost_heavy_atom_ang": 0.1, "binding_energy_eV": {"r²SCAN": 455.28, "RPBE": 455.22, "PBEsol": 455.21}, "shifts": [{"from": "the substrate's own line", "eV": {"r²SCAN": 0.55, "RPBE": 0.47, "PBEsol": 0.45}, "initial-state_part_in_r²SCAN_eV": 0.61, "final-state_part_in_r²SCAN_eV": -0.06}], "in_r²SCAN": {"bader_charge_without_and_with_the_hole_e": [1.94, 1.56], "correction_for_the_hole's_images_already_included_eV": 0.0}}, {"line": "N 1s", "atom": "N6", "which_is": "surface N bonded to 5 Ti, and to Zr of the species", "atoms_like_it_with_itself": 1, "bond_lengths_ang": {"Ti": [2.06, 2.2, 2.2, 2.21, 2.22], "species Zr": [2.08]}, "height_over_the_clean_face's_outermost_heavy_atom_ang": 0.1, "binding_energy_eV": {"r²SCAN": 397.63, "RPBE": 397.61, "PBEsol": 397.81}, "shifts": [{"from": "the substrate's own line", "eV": {"r²SCAN": 0.41, "RPBE": 0.39, "PBEsol": 0.38}, "initial-state_part_in_r²SCAN_eV": 0.4, "final-state_part_in_r²SCAN_eV": 0.01}], "in_r²SCAN": {"bader_charge_without_and_with_the_hole_e": [-1.89, -1.56], "correction_for_the_hole's_images_already_included_eV": 0.0}}], "agreement_of_the_functionals": {"shifts_whose_sign_they_agree_on": 5, "shifts_whose_sign_they_disagree_on": 0, "other_shifts_within_0.1_eV_of_zero_in_one_or_more": 1, "their_mean_span": "0.15 eV, or 6% of the shifts' mean size"}, "clean_face's_top_atoms'_binding_energies_in_r²SCAN_eV": ["N bonded to 5 Ti, 0.0 Å deep: 396.83", "Ti bonded to 5 N, 0.2 Å deep: 454.80", "N bonded to 6 Ti, 2.2 Å deep: 397.44", "Ti bonded to 6 N, 2.2 Å deep: 454.55"], "structure": {"about": "In Å, with z along the outward normal. The atoms with lines are numbered, and the rest of the species and the slab's nearest atoms follow.", "cell_ang": [[10.77, 0.0, 0.0], [0.0, 10.77, 0.0], [0.0, 0.0, 20.0]], "atoms": ["Zr1 0.00 0.00 0.00", "Cl2 -1.13 6.10 0.26", "Cl3 -0.44 2.34 0.37", "Ti4 2.22 0.22 -2.21", "Ti5 -1.20 6.01 -2.09", "N6 0.06 -0.19 -2.07", "Cl 2.40 -0.05 0.47", "Cl -2.22 -0.89 0.43", "N 4.23 0.65 -2.19", "Ti 0.05 -0.17 -4.13", "N -0.78 3.99 -2.25", "N 2.12 0.23 -4.29", "N -3.27 5.61 -2.20", "N 2.55 -1.87 -2.20", "N -1.61 8.09 -2.24", "N 1.73 2.32 -2.18", "N 0.91 6.44 -2.22", "N -1.19 6.03 -4.29", "Ti -2.10 -0.62 -2.20", "Ti -0.37 1.96 -2.19", "Ti 0.48 -2.36 -2.30", "Ti 4.18 0.64 -4.32", "Ti 4.63 -1.45 -2.32", "Ti 3.79 2.73 -2.31", "Ti 2.53 -1.83 -4.33", "Ti -2.86 3.56 -2.31", "Ti 1.70 2.28 -4.31", "Ti -3.67 7.66 -2.32", "Ti 1.31 4.40 -2.31", "N -2.45 1.48 -2.19", "Ti -3.23 5.62 -4.33", "Ti -0.77 3.96 -4.32"]}, "run_times": ["the ground state of a slab in VASP, in PBEsol and then RPBE and then r²SCAN (109 atoms): 4,285 s on 16 vCPUs (AMD EPYC).", "a core hole of a slab in VASP, in PBEsol and then RPBE and then r²SCAN, 6 runs (109 atoms): 1,645 to 5,963 s each on 16 vCPUs (AMD EPYC, Intel Xeon)."]}